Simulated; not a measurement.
{"formula": "Zn4SeS3", "space_group": "P-43m", "property": "relaxed structure and formation energy", "method": {"name": "r²SCAN", "program": "dft", "known_error": "On compounds other than oxides and halides in our tests, it missed measured formation enthalpies by 0.06 eV per atom and volumes by 1.6% on average. Its competing phases and elements may have used one too. Put on one zero, their energies agreed within 0.13 meV per atom in nine of ten, but about one magnetic run in fifty ended in another state."}, "notes": ["A learned potential took the relaxation's first steps, and DFT finished it. No distortion of lower symmetry was looked for, except any that an order of spins or orbitals brings, so the crystal may be unstable against one.", "The hull is built from a list of measured and predicted phases of these elements, in the same method. Most of those were relaxed by a learned potential and then loosely by DFT, which in a few left the potential's cell as it was.", "The formation energy is relative to hcp Zn, trigonal Se and orthorhombic S₈.", "The gap in r²SCAN is typically 20 to 30% too narrow, by our tests."], "structure": {"cell": {"a": 5.459}, "sites": [["Zn", "4e", 0.2563, 0.2563, 0.2563], ["Se", "1a", 0, 0, 0], ["S", "3c", 0, 0.5, 0.5]], "relaxed_in": "r²SCAN", "before_relaxation": {"source": "an ordered model of a disordered alloy, made by putting other elements into a structure from the Materials Project or the Crystallography Open Database and relaxing it with the learned potential PET-OMat", "space_group": "P-43m", "cell": {"a": 5.518}, "sites": [["Zn", "4e", 0.2564, 0.2564, 0.2564], ["Se", "1a", 0, 0, 0], ["S", "3c", 0, 0.5, 0.5]]}}, "values": {"formation_energy_eV_per_atom": -0.941, "energy_above_hull_meV_per_atom": 8, "cohesive_energy_eV_per_atom": 3.1, "band_gap_eV": 2.4, "gap_is_direct": true, "least_direct_gap_eV": 2.4, "density_g_per_cm3": 4.46, "volume_Å3_per_atom": 20.34, "magnetic_order": "none", "dimensions_of_bonding": 3, "is_polar": false, "nearest_neighbours_Å": {"Zn–S": 2.34, "Zn–Se": 2.42}, "neighbours": {"Zn": "3 S at 2.34 Å and 1 Se at 2.42 Å [ZnS₃Se tetrahedron]", "Se": "4 Zn at 2.42 Å", "S": "4 Zn at 2.34 Å"}, "shortest_distances_of_other_pairs_Å": {"Zn–Zn": 3.76}, "lowest_mixture_of_other_formulas": [{"formula": "ZnS", "space_group": "F-43m", "share_of_atoms": 0.75, "formation_energy_eV_per_atom": -0.982, "structure_is_from": "the Materials Project"}, {"formula": "ZnSe", "space_group": "F-43m", "share_of_atoms": 0.25, "formation_energy_eV_per_atom": -0.851, "structure_is_from": "the Materials Project"}], "energy_above_that_mixture_meV_per_atom": 8}, "notes_on_the_results": {"notes": ["Through its 1 Se and 3 S, Zn shares corners with 12 Zn (Zn–S/Se–Zn 107 to 111°).", "Another structure of this formula, one from Alexandria in space group R3m, lies 2 meV per atom above the crystal, which counts as a tie, and has nearly the same volume.", "No moments survive from a start with parallel spins.", "The band gap is direct, at Γ."]}, "run_times": {"relaxation_and_ground_state": ["The learned potential PET-MAD, first guess at the structure, which DFT may not use (8 atoms): 9 s on 4 vCPUs (Intel Xeon).", "r²SCAN single point, 2 runs (8 atoms): 9 s (54 k-points, spin-polarised) and 9 s (256 k-points) on 4 vCPUs (AMD EPYC).", "r²SCAN relaxation (8 atoms, 54 k-points, 3 steps): 9 s on 4 vCPUs (AMD EPYC).", "r²SCAN single point with band energies, 2 runs (8 atoms, 54 k-points): 8 s (bands at 8 k-points) and 13 s (bands at 36 k-points) on 4 vCPUs (Intel Xeon).", "Together these used 3.8 vCPU-minutes."]}}